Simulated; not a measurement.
{"formula": "Ta3Nb4Ru", "space_group": "P4/mmm", "property": "electric field gradients and quadrupole couplings", "method": {"name": "r²SCAN", "program": "dft", "known_error": "In our tests on 74 crystals, 83 quadrupole couplings of various elements lay typically 10% from the measured ones, and within 25% four times in five, though small ones can be far off."}, "notes": ["The gradients are for atoms at rest. Vzz is the tensor's principal value of largest size. A coupling is the size of eQVzz/h, for the isotope's tabulated quadrupole moment Q (Stone, IAEA, INDC(NDS)-0833, 2021). A site's number counts its element's sites in the structure's order.", "Spin–orbit coupling is left out, which can move the gradients at and beside Ta. In our tests it moved some heavy elements' by next to nothing, and Bi's in Bi₂Se₃ by over half."], "caution": "Some of these results are doubtful; see the notes after them.", "structure": {"cell": {"a": 3.249, "c": 13.177}, "sites": [["Ta", "1a", 0, 0, 0], ["Ta", "2g", 0, 0, 0.2535], ["Nb", "2h", 0.5, 0.5, 0.1288], ["Nb", "2h", 0.5, 0.5, 0.3815], ["Ru", "1b", 0, 0, 0.5]], "relaxed_in": "r²SCAN", "starting_structure": "a calculated one from the Alexandria database"}, "values": {"sites": {"Ta1": {"Vzz_1e21_V_per_m2": 1.55, "asymmetry": 0.0, "isotope": "181Ta", "quadrupole_coupling_size_MHz": 118, "highest_NQR_line_MHz": 25.4}, "Ta2": {"Vzz_1e21_V_per_m2": 10.5, "asymmetry": 0.0, "isotope": "181Ta", "quadrupole_coupling_size_MHz": 807, "highest_NQR_line_MHz": 173}, "Nb1": {"Vzz_1e21_V_per_m2": 1.28, "asymmetry": 0.0, "Vzz_axis": "along c", "isotope": "93Nb", "quadrupole_coupling_size_MHz": 9.92, "highest_NQR_line_MHz": 1.65}, "Nb2": {"Vzz_1e21_V_per_m2": -0.71, "asymmetry": 0.0, "Vzz_axis": "along c", "isotope": "93Nb", "quadrupole_coupling_size_MHz": 5.48, "highest_NQR_line_MHz": 0.914}, "Ru": {"Vzz_1e21_V_per_m2": -7.01, "asymmetry": 0.0, "isotope": "101Ru", "quadrupole_coupling_size_MHz": 78.0, "highest_NQR_line_MHz": 23.4}}}, "ground_state": {"method": "r²SCAN", "program": "dft", "energy_above_hull_meV_per_atom": 58, "magnetic_order": "none"}, "notes_on_the_results": {"notes": ["By Löwdin's projections, Nb1's d orbitals hold 4.45 electrons, and dxy + dx²−y² − (dxz + dyz)/2 − dz² is +0.04, with z along the axis of Vzz; Nb2's d orbitals hold 4.24 electrons, and dxy + dx²−y² − (dxz + dyz)/2 − dz² is −0.03, with z along the axis of Vzz. These counts move charge from anions to cations, so they compare only between sites with like neighbours, and to about 0.03 electron. A positive imbalance makes Vzz more positive, but uneven p orbitals, which aren't counted, often outweigh it.", "At Ta1, Ta2 and Ru, a coarser mesh of k-points may change the gradient by up to a quarter, or by 0.04 × 10²¹ V/m² where it is small."]}, "run_times": {"this_property": ["r²SCAN single point with electric field gradients (8 atoms, 2,888 k-points): 11 s on 16 vCPUs (AMD EPYC).", "r²SCAN single point with electric field gradients (8 atoms, 1,350 k-points): 30 s on 4 vCPUs (AMD EPYC).", "r²SCAN single point (8 atoms, 676 k-points): 23 s on 4 vCPUs (AMD EPYC).", "Together these used 6.5 vCPU-minutes."]}}